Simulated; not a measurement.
{"formula": "NiCuZn2", "space_group": "P4/mmm", "property": "electric field gradients and quadrupole couplings", "method": {"name": "r²SCAN", "program": "our DFT code", "known_error": "In our tests on 74 crystals, 83 quadrupole couplings of various elements lay typically 10% from the measured ones, and within 25% four times in five, though small ones can be far off."}, "notes": ["The gradients are for atoms at rest. Vzz is the tensor's principal value of largest size. A coupling is the size of eQVzz/h, for the isotope's tabulated quadrupole moment Q (Stone, IAEA, INDC(NDS)-0833, 2021).", "The gradient at Ni is less sure than the known error says. In our repeats of gradients over 0.3 × 10²¹ V/m² that passed our other checks, our DFT code's and VASP's sizes differed by over a quarter at 17 of 48 sites of Ni and 12 of 44 of Ir, against 4% of all others."], "caution": "Some of these results are doubtful; see the notes after them.", "values": {"sites": {"Ni": {"Vzz_1e21_V_per_m2": 0.61, "asymmetry": 0.0, "isotope": "61Ni", "quadrupole_coupling_size_MHz": 2.38, "highest_NQR_line_MHz": 1.19}, "Cu": {"Vzz_1e21_V_per_m2": 3.33, "asymmetry": 0.0, "Vzz_axis": "along c", "isotope": "63Cu", "quadrupole_coupling_size_MHz": 17.7, "highest_NQR_line_MHz": 8.86}, "Zn": {"Vzz_1e21_V_per_m2": 2.11, "asymmetry": 0.12, "isotope": "67Zn", "quadrupole_coupling_size_MHz": 6.23, "highest_NQR_line_MHz": 1.86}}}, "structure": {"cell": {"a": 3.779, "c": 3.358}, "sites": [["Ni", "1a", 0, 0, 0], ["Cu", "1c", 0.5, 0.5, 0], ["Zn", "2e", 0, 0.5, 0.5]], "relaxed_in": "r²SCAN", "starting_structure": "a calculated one from the Alexandria database"}, "ground_state": {"method": "r²SCAN", "program": "our DFT code", "energy_above_hull_meV_per_atom": 10, "magnetic_order": "none"}, "notes_on_the_results": {"notes": ["By Löwdin's projections, Cu's d orbitals hold 9.81 electrons, and dxy + dx²−y² − (dxz + dyz)/2 − dz² is 0.00, with z along the axis of Vzz. These counts move charge from anions to cations, so they compare only between sites with like neighbours, and to about 0.03 electron. A positive imbalance makes Vzz more positive, but uneven p orbitals, which aren't counted, often outweigh it.", "At Ni and Zn, a coarser mesh of k-points may change the gradient by up to a quarter, or by 0.04 × 10²¹ V/m² where it is small.", "The remaining notes are on the crystal's structure and ground state.", "The crystal's relaxation began in space group Pmm2 with 4 atoms in the primitive cell, and ended within 0.03 Å of the higher symmetry of space group P4/mmm."]}, "run_times": {"this_property": ["Our DFT code, r²SCAN single point with electric field gradients (4 atoms, 20,286 k-points): 30 s on 16 vCPUs (Intel Xeon).", "Our DFT code, r²SCAN single point with electric field gradients (4 atoms, 7,650 k-points): 62 s on 4 vCPUs (Intel Xeon).", "Our DFT code, r²SCAN single point (4 atoms, 4,212 k-points): 42 s on 4 vCPUs (Intel Xeon).", "Together these used 15 vCPU-minutes."]}}